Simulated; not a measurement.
{"formula": "SrRh12B6", "space_group": "R-3m", "property": "orbital make-up of the electronic states", "method": {"name": "r²SCAN, with Löwdin's projections of the states", "program": "our DFT code", "known_error": "In our tests on 61 crystals, our DFT code and VASP agreed within 0.05 eV on a centre and 1 point on a share nine times in ten, but another choice of orbitals often changes a share by 10 to 60% of itself, and typically moves a centre by 0.1 eV, or by 0.3 for an early metal's d and 0.7 for a metal's p."}, "notes": ["Our DFT code projects the states on free atoms' orbitals, made orthogonal by Löwdin's method, and our own script averages over energy, so counts and shares are approximate.", "A shell's centre is the mean energy of the middle 80% of its filled states, over all its element's atoms, and its marks are the means around their 10% and 90% points. Its count includes its share of the bonds, so a formally empty shell has one too.", "Energies are from the Fermi level, and states are counted down to −12 eV, or −17 for B 2p. A shell may have gaps between its marks, so its centre is a mean and needn't be a level. Weight in a distant band can pull a mark far out, and the centre too.", "Densities of states are of both spins, and are converged to about 5%, except beside narrow peaks and in dips. Those at the Fermi level are averaged over about 0.1 eV, so beside a steep edge they take in its tail.", "The rest of the states lies in shells that aren't named, such as most elements' outer s, or in no orbital, as between the atoms. Most metals' empty p shells aren't projected on, so their neighbours' counts and shares take in part of that weight.", "The empty d shell of Sr is projected on for the shares, and not for the counts.", "The d shell of Sr is wide enough to take in part of the neighbours' states, so its weight at the Fermi level can be too high."], "structure": {"cell": {"a": 10.17, "c": 8.052}, "sites": [["Sr", "3a", 0, 0, 0], ["Rh", "18g", 0.3661, 0, 0.5], ["Rh", "18h", 0.0891, 0.9109, 0.3651], ["B", "18h", 0.1451, 0.8549, 0.6225]], "relaxed_in": "r²SCAN", "starting_structure": "a calculated one from the Open Quantum Materials Database"}, "values": {"filled_shells": {"Rh 4d": {"electrons_per_atom": 8.1, "centre_eV": -3.13, "lower_mark_eV": -6.0, "upper_mark_eV": -0.8}, "B 2p": {"electrons_per_atom": 2.4, "centre_eV": -4.42, "lower_mark_eV": -6.4, "upper_mark_eV": -1.5}}, "states_at_the_fermi_level_per_eV_per_atom": 0.77, "mean_states_per_eV_per_atom_in_ranges_from_the_fermi_level": {"−1.5 to 0 eV": 0.87, "−0.3 to 0 eV": 0.93, "0 to 0.3 eV": 0.72, "0 to 1.5 eV": 0.46}, "shares_at_the_fermi_level_percent": {"Rh 4d": 87, "B 2p": 6, "Sr 4d": 1, "the rest": 7}, "states_at_the_fermi_level_per_eV_per_atom_of_its_element": {"Sr 4d": 0.18, "Rh 4d": 1.06, "B 2p": 0.13}}, "ground_state": {"method": "r²SCAN", "program": "our DFT code", "energy_above_hull_meV_per_atom": 15, "magnetic_order": "none"}, "notes_on_the_results": {"notes": ["Within 1.5 eV of the Fermi level the density of states, per eV and atom and averaged over about 0.1 eV, is highest (1.31) at −1.30 eV. Within 1.5 eV of the Fermi level it is lowest (0.34) at +1.05 eV."]}, "run_times": {"this_property": ["Our DFT code, r²SCAN single point with density of states, 2 runs (19 atoms, 6×6×6 k-mesh, 11×11×11 k-mesh for the density of states): 32 to 36 s each on 16 vCPUs (AMD EPYC).", "Of these, the runs added for the analysis of the shells (methods run: r²SCAN) used 8.5 vCPU-minutes.", "Of these, the runs added for the analysis of the Fermi level (methods run: r²SCAN) used 9.6 vCPU-minutes.", "A calculation may also rest on runs that weren't added for it."]}}